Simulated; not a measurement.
{"formula": "CoFeCl4", "space_group": "P-42c", "property": "relaxed structure and formation energy", "method": {"name": "r²SCAN+U+rVV10 (U = 2.3 eV on Co and 2.5 eV on Fe)", "program": "dft", "known_error": "On oxides and halides with a U in our tests, it missed measured formation enthalpies by 0.03 eV per atom and volumes by 2% on average. Its competing phases and elements may have used any of our builds. Put on one zero, their energies agreed within 0.13 meV per atom in nine of ten, but about one magnetic run in fifty ended in another state."}, "notes": ["A learned potential took the relaxation's first steps, and DFT finished it. No distortion of lower symmetry was looked for, except any that an order of spins or orbitals brings, so the crystal may be unstable against one.", "The hull is built from a list of measured and predicted phases of these elements, in the same method. Most of those were relaxed by a learned potential and then loosely by DFT, which in a few left the potential's cell as it was.", "The energies of the metals with a U, and of O₂, F₂ and Cl₂, each have a shift that is fitted to measured formation enthalpies.", "The formation energy is relative to Co's fitted energy, Fe's fitted energy and Cl₂'s fitted energy.", "Our list of phases has no other structure of this formula, so none was compared.", "In our tests on five chlorides and bromides, the gap in r²SCAN with a U was up to 1.5 eV too narrow.", "r²SCAN+U+rVV10 can choose the wrong magnetic order, or give one to a crystal that really has none."], "caution": "Some of these results are doubtful; see the notes after them.", "structure": {"cell": {"a": 5.231, "c": 10.779}, "sites": [["Co", "2e", 0, 0, 0], ["Fe", "2b", 0.5, 0, 0.25], ["Cl", "8n", 0.2533, 0.2505, 0.6217]], "relaxed_in": "r²SCAN+U+rVV10 (U = 2.3 eV on Co and 2.5 eV on Fe)", "before_relaxation": {"source": "a calculated one from the Alexandria database", "space_group": "P-42c", "cell": {"a": 5.626, "c": 10.248}, "sites": [["Co", "2e", 0, 0, 0], ["Fe", "2b", 0.5, 0, 0.25], ["Cl", "8n", 0.2232, 0.2567, 0.6212]]}}, "values": {"formation_energy_eV_per_atom": -1.054, "energy_above_hull_meV_per_atom": 84, "band_gap_eV": 2.56, "gap_is_direct": false, "least_direct_gap_eV": 2.88, "density_g_per_cm3": 2.89, "volume_Å3_per_atom": 24.58, "magnetic_order": "ferrimagnetic", "kind_of_order_is_decided_in_this_method": true, "net_moment_μB_per_formula_unit": 1.0, "dimensions_of_bonding": 3, "is_polar": false, "nearest_neighbours_Å": {"Co–Cl": 2.28, "Fe–Cl": 2.32}, "neighbours": {"Co": "4 Cl at 2.28 Å [CoCl₄ tetrahedron]", "Fe": "4 Cl at 2.32 Å [FeCl₄ tetrahedron]", "Cl": "1 Co at 2.28 Å and 1 Fe at 2.32 Å (Co–Cl–Fe 110°)"}, "shortest_distances_of_other_pairs_Å": {"Co–Fe": 3.76}, "lowest_mixture_of_other_formulas": [{"formula": "CoCl2", "space_group": "R-3m", "share_of_atoms": 0.5, "formation_energy_eV_per_atom": -1.06, "structure_is_from": "the Materials Project"}, {"formula": "FeCl2", "space_group": "C2/m", "share_of_atoms": 0.5, "formation_energy_eV_per_atom": -1.217, "structure_is_from": "the Materials Project"}], "energy_above_that_mixture_meV_per_atom": 84}, "notes_on_the_results": {"notes": ["Through its 4 Cl, Co shares corners with 4 Fe. Through its 4 Cl, Fe shares corners with 4 Co.", "Occupations of the d shells' natural orbitals, out of 1 for each spin, with U = 2.3 eV on Co and 2.5 eV on Fe: Co, majority 1.00 × 4, 0.99 and minority 0.99 × 2, 0.11 × 3; Fe, majority 1.00 × 2, 0.99 × 3 and minority 0.99, 0.10, 0.09, 0.07, 0.05.", "The electrons with a U may settle in several states, and this is the lowest that a search found in this cell.", "The band gap runs from the top of the valence bands at A in the minority spin to the bottom of the conduction bands at M in the other. At their nearest, the two edges' k-points lie 0.29 Å⁻¹ apart. The least direct gap within one spin lies at M."]}, "run_times": {"relaxation_and_ground_state": ["The learned potential PET-OMat, first guess at the structure, which DFT may not use (12 atoms): 8 s on 4 vCPUs (Intel Xeon).", "r²SCAN+U+rVV10 single point, 17 runs (spin-polarised): from 7 s (12 atoms, 16 k-points, light settings) to 57 s (12 atoms, 75 k-points) on 4 vCPUs, summing to 8.3 min.", "r²SCAN+U+rVV10 single point, 7 runs (spin-polarised, light settings): from 7 s (12 atoms, 75 k-points) to 36 s (24 atoms, 32 k-points) on 16 vCPUs, summing to 2.0 min.", "r²SCAN+U+rVV10 search for the lowest filling of the orbitals, 2 runs (12 atoms, 8 k-points, spin-polarised, light settings): 53 s to 2.1 min each on 4 vCPUs (Intel Xeon).", "r²SCAN+U+rVV10 relaxation, 3 runs (12 atoms, spin-polarised): from 12 s (36 k-points, 2 steps) to 21 s (36 k-points, 7 steps) on 16 vCPUs, summing to 46 s.", "r²SCAN+U+rVV10 single point (12 atoms, 18 k-points, light settings): 44 s on 4 vCPUs (Intel Xeon).", "r²SCAN+U+rVV10 single point with band energies, 2 runs (12 atoms, 128 k-points, spin-polarised): 7 s (bands at 13 k-points) and 32 s (bands at 43 k-points) on 16 vCPUs.", "Together these used 1.7 vCPU-hours."]}}